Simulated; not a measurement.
{"formula": "VCo4Ge2", "space_group": "R-3m", "property": "altermagnetism and spin splitting", "method": {"name": "r²SCAN", "program": "dft", "known_error": "Its classing of a given order agreed with a second analysis for all 137 antiferromagnets in our tests, so it is as sure as the calculated order and structure."}, "notes": ["In the calculated order, spins are opposed in 1/3 of the Co2–Co2 pairs at 2.74 Å and in 1/3 of the Co1–Co2 pairs at 2.80 Å. An element's sites are numbered as they come in the structure. The real crystal's pattern can be another.", "The remaining notes are on the crystal's structure and ground state.", "r²SCAN puts the magnetic metals Cr, Fe and Co too low in energy beside many of their compounds, so one that has been made can seem unstable, most of all where that element is among its competing phases.", "r²SCAN can give a metal moments that are too large, or that the real one lacks, and can choose the wrong order."], "caution": "The crystal's structure or ground state is in some doubt; see the notes after the results.", "structure": {"cell": {"a": 3.953, "c": 19.358}, "sites": [["V", "3a", 0, 0, 0], ["Co", "6c", 0, 0, 0.1233], ["Co", "6c", 0, 0, 0.3726], ["Ge", "6c", 0, 0, 0.2448]], "relaxed_in": "r²SCAN", "starting_structure": "a calculated one from the Alexandria database"}, "values": {"is_altermagnet": false, "largest_spin_moment_within_a_sphere_μB": 0.99}, "ground_state": {"method": "r²SCAN", "program": "dft", "energy_above_hull_meV_per_atom": 143, "magnetic_order": "antiferromagnetic"}, "notes_on_the_results": {"notes": ["It isn't an altermagnet, since a translation takes one spin's atoms to the other's, which makes the two spins' bands the same at every k-point. None of the orders that were searched is one.", "The remaining notes are on the crystal's structure and ground state.", "In its magnetic order, a distortion strains the crystal by up to 2.7% and shifts atoms by up to 0.03 Å, which is averaged out in the structure that is given."]}}